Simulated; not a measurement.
{"formula": "Sr2Pb2HoCu3O8", "space_group": "P2_1/c", "property": "band gap and magnetic moments under pressure", "method": {"name": "r²SCAN, from cells of slightly less and more volume with the shape and atoms relaxed, at 0 K", "program": "our DFT code", "known_error": "In our tests of r²SCAN on nine mostly stiff crystals without moments, the gap's dE/d ln V was on average 1.0 eV from the measured one and its dE/dP 7 meV per GPa, though a soft crystal's error per GPa can be many times that, and those tests say nothing of a magnet's slopes; none of those tests used our PAW files with 4f in the core."}, "notes": ["With 4f held in the core, the band edges are those of the other electrons, and the real crystal may have a 4f level between them.", "The slopes leave out spin–orbit coupling, which can change them.", "The remaining notes are on the crystal's structure and ground state.", "Ho is calculated as trivalent, with its 4f electrons held in the core, so their moment and levels are left out. Its PAW file is pslibrary's, regenerated with an added f projector that was set by agreement with VASP.", "r²SCAN binds monovalent Cu in oxides too weakly against divalent Cu and the metal, by about 0.1 eV for each Cu atom in our test against measurement. So it makes Cu₂O unstable against CuO and Cu, though the real one is stable.", "The ground state's values with spin–orbit coupling are our DFT code's without it, plus the changes that VASP finds in r²SCAN, since our DFT code can't add it with our PAW files that hold 4f electrons in the core.", "r²SCAN can choose the wrong magnetic order, or give one to a crystal that really has none."], "caution": "Some of these results are doubtful; see the notes after them.", "values": {"gap_slope_with_pressure_meV_per_GPa": -2.0, "gap_slope_with_log_volume_eV": 0.21, "least_direct_gap_slope_with_log_volume_eV": null, "log_moment_slope_with_log_volume": 0.28, "hydrostatic_bulk_modulus_GPa": 103}, "structure": {"cell": {"a": 15.704, "b": 5.412, "c": 5.372, "beta": 90.47}, "sites": [["Sr", "4e", 0.2196, 0.001, 0.0063], ["Pb", "4e", 0.3876, 0.0056, 0.4957], ["Ho", "2a", 0, 0, 0], ["Cu", "2b", 0.5, 0, 0], ["Cu", "4e", 0.1023, 0.5004, 0.0026], ["O", "4e", 0.0903, 0.7501, 0.2522], ["O", "4e", 0.092, 0.25, 0.2522], ["O", "4e", 0.2498, 0.5083, 0.0063], ["O", "4e", 0.3856, 0.0678, 0.0511]], "relaxed_in": "r²SCAN", "starting_structure": "a calculated one from the Open Quantum Materials Database"}, "ground_state": {"method": "r²SCAN", "program": "our DFT code", "energy_above_hull_meV_per_atom": 7, "band_gap_eV": 0.51, "band_gap_with_spin_orbit_eV": 0.49, "magnetic_order_without_4f_moments": "antiferromagnetic"}, "notes_on_the_results": {"notes": ["With 2% less and more volume (steps of 0.02 in ln V), and the shape and atoms relaxed, in the same magnetic order, the pressure changes by +2.16 and −1.96 GPa, which is a bulk modulus of 103 GPa. Each 1% of volume changes a by 0.43%, b by 0.27% and c by 0.29%, and the angles too.", "The r²SCAN gap changes by −4 meV when squeezed and by +4 meV when stretched, so dE/d ln V is 0.21 eV and dE/dP is −2.0 meV per GPa.", "The least direct gap changes by +31 meV when squeezed and by −44 meV when stretched. Those make no single slope. The squeezed side alone gives a dE/d ln V of −1.55 eV and the stretched side −2.21, and neither counts as a result.", "The integral of the spin density's size, which is 0.09 μB per atom, changes by −0.59% when squeezed and by +0.53% when stretched, so d ln m/d ln V is 0.28.", "A slope of under 1 eV in the volume is within the method's error, so even its sign is unsure.", "The remaining notes are on the crystal's structure and ground state.", "The ground state's band edges weren't searched for again with spin–orbit coupling, so its gap with that may be too wide.", "Without a U, the gap in r²SCAN of a compound with moments on an open d shell can be several times too narrow."]}, "run_times": {"this_property": ["Our DFT code, r²SCAN relaxation in a fixed cell, 9 runs (32 atoms, 100 k-points, spin-polarised): from 71 s (1 step) to 13 min (6 steps) on 16 vCPUs, summing to 45 min.", "Our DFT code, r²SCAN single point with band energies, 3 runs (32 atoms, 100 k-points, bands at 51 k-points, spin-polarised): 82 s to 4.6 min each on 16 vCPUs, summing to 7.4 min.", "Together these used 14 vCPU-hours."]}}